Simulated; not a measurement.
{"property": "core-level binding energies and their shifts (XPS)", "surface": "bare Rh(111)", "species": "SiH3(NMe2) ((dimethylamino)silane), after a reaction on the surface. It is split into C2H6NSi (bonded to the surface's Rh) and 3 × H (bonded to the surface's Rh). Within the adsorbate 3 Si–H bonds opened.", "structure_from": "r²SCAN+rVV10 in our DFT code relaxed it, after a search with a learned potential. That search was for the whole adsorbate and met this product on the way, so other products may lie lower, and the barrier to it wasn't calculated. In that functional it lies at -4.53 eV from the clean slab and the free adsorbate.", "series": ["Core levels of the products of the adsorption of the dimethylaminosilanes on bare Rh(111), changing the number of amino groups", "Core levels of the products of the adsorption of the monoaminosilanes on bare Rh(111), changing the amino group", "Core levels of the products of the adsorption of SiH3(NMe2) on the close-packed faces of bare metals, changing the metal"], "slab": "The slab was cut from the bulk crystal, with 4 atomic layers. The lowest 2 are held at the bulk's places. Here its cell has 64 Rh, Si, 9 H, 2 C and N in all, on 0.99 nm², which makes 1.01 of the added species per nm².", "definition": "A binding energy is the energy that takes one electron out of that atom's core shell, with the other electrons relaxed and the nuclei held, as in the main line of an X-ray photoelectron spectrum (XPS). It counts from the Fermi level. For a shift from a gas, the clean face's work function is added. A shift is this line less the other, so that a positive one is a higher binding energy. Its initial-state part is the change in the depth of the shell's Kohn–Sham level without a hole, and its final-state part is the rest, which is negative where the hole is better screened. Satellites, multiplets and vibrations are left out.", "method": "Plane-wave PAW DFT in VASP 6.6.1, in r²SCAN, RPBE and PBEsol, all on that one structure, with a cutoff of 450 eV, real-space projectors, Gaussian smearing of 0.15 eV, a Γ-centred 3×3 mesh, and the Coulomb kernel cut off across the vacuum. The PAW files are Rh, Si_GW, H, C and N_GW. Each energy is the difference of two self-consistent total energies, with and without the hole (ΔSCF). The hole is spherical and has no spin, and the rest of the core is frozen. The runs have no spin. The electron goes to the Fermi level. Our own classical correction, for a charge and its mirror image with the calculated dipole, takes out the repulsion of the hole's periodic images. Charges are Bader's, from critic2, and count the hole's own. They're only a rough guide to a shift, since a hole makes its atom's basin swell, and the border between two atoms of one element moves easily. So a species' gain of Bader electrons overstates what the hole draws from the slab, most of all where its atom is bonded to the surface. A bond here is a distance within about 0.4 Å of the sum of two covalent radii. For H that is 0.3 Å, so a line's fragment may be named without an H that bridges to the surface.", "scale": "The calculation gives only differences, so each functional is made to match one measured line of each element, which no shift depends on: Si 2p3/2 at 107.1 eV in SiH4 gas (our estimate from the 107.3 eV that Ozaki et al., 2016 give for Si 2p, which we take for the doublet's centre); N 1s at 405.52 eV in NH3 gas (as given by Jana and Herbert, 2023); C 1s at 290.84 eV in CH4 gas (as given by Wang and Chong, 2025); Rh 3d5/2 at 307.2 eV from the Fermi level in rhodium (as given by the X-Ray Data Booklet).", "known_errors": "Our lab check was on faces of metals, clean and with atoms or small molecules. r²SCAN missed 19 measured shifts of the substrate's own top atoms by 0.07 eV on average, or 20% of their mean size (RPBE by 0.06 eV and PBEsol by 0.06 eV), and by 0.1 at most, and had the right sign in 15 of the 15 of 0.2 eV or more. It missed 34 binding energies by 0.20 eV on average, or 0.05% (RPBE by 0.26 eV and PBEsol by 0.27 eV), and by 0.7 at most. In a change of those from one species or surface to another it missed by 0.29 eV, or 23% of the changes' mean size. That met our own marks. It had no case like this one, with such a species on this sort of substrate, so these values' errors may be larger. On the molecules by which we chose the PAW files, r²SCAN's shifts differed on average from those of all-electron PySCF, whose whole core relaxes, by 0.18 eV for Si (7%; 6 molecules; 0.11 eV in the final-state part alone), 0.04 eV for N (1%; 8 molecules; 0.02 eV in the final-state part alone) and 0.05 eV for C (1%; 10 molecules; 0.03 eV in the final-state part alone). No all-electron calculation has tested the frozen core of Rh. In tests on Al, Cu or Ru, a line moved by 0.02 eV on average and 0.07 at most with the holes twice as far apart, at the same coverage (6 holes, in PBEsol); by 0.01 eV on average and 0.02 at most with a finer k-mesh (6 holes, in PBEsol); by 0.04 eV on average and 0.14 at most with a cutoff of 600 eV and exact projectors (6 holes, in r²SCAN). At the top of a tall species the holes' distance moved one by 0.11 eV. No thicker slab of a metal was tested. No shift of a surface species from a free molecule was checked against measurements, and such a one also has the error of the face's vacuum level. The lines are for this coverage, and include the field of the species in the other cells. In three PBEsol tests outside metals, a quarter of the coverage moved a line by 0.14 to 0.37 eV, or 14 to 27% of the species' change to the vacuum level. A line also depends on its structure: bonds 0.02 Å shorter moved one molecule's Hf 4f by 0.22 eV.", "substrate": {"about": "Its own lines are of a hole in a supercell of 64 atoms of the bulk crystal, at the slab's calculated lattice. The scales' crystals have lattices of their own, so even a pure metal's line can differ a little from the one that sets its scale.", "binding_energy_eV": {"Rh 3d5/2": {"r²SCAN": 307.22, "RPBE": 307.22, "PBEsol": 307.22}}, "clean_face's_work_function_eV": {"r²SCAN": 5.14, "RPBE": 4.97, "PBEsol": 5.29}, "work_function_with_the_species_in_r²SCAN_eV": 4.25}, "lines": [{"line": "Si 2p3/2", "atom": "Si1", "which_is": "Si in C2H6NSi, bonded to N, and to 3 Rh of the surface", "atoms_like_it_with_itself": 1, "bond_lengths_ang": {"N": [1.69], "surface Rh": [2.26, 2.27, 2.3]}, "height_over_the_clean_face's_outermost_heavy_atom_ang": 1.7, "binding_energy_eV": {"r²SCAN": 99.34, "RPBE": 99.4, "PBEsol": 99.48}, "shifts": [{"from": "free SiH3(NMe2)'s Si bonded to 3 H and N", "eV": {"r²SCAN": -2.23, "RPBE": -2.29, "PBEsol": -1.91}, "initial-state_part_in_r²SCAN_eV": 1.32, "final-state_part_in_r²SCAN_eV": -3.55}], "in_r²SCAN": {"bader_charge_without_and_with_the_hole_e": [1.83, 0.9], "species'_gain_of_bader_electrons_with_the_hole": 1.77, "correction_for_the_hole's_images_already_included_eV": 0.0}}, {"line": "N 1s", "atom": "N2", "which_is": "N in C2H6NSi, bonded to 2 C and Si", "atoms_like_it_with_itself": 1, "bond_lengths_ang": {"C": [1.45, 1.45], "Si": [1.69]}, "height_over_the_clean_face's_outermost_heavy_atom_ang": 3.4, "binding_energy_eV": {"r²SCAN": 398.31, "RPBE": 398.37, "PBEsol": 398.45}, "shifts": [{"from": "free SiH3(NMe2)'s N bonded to 2 C and Si", "eV": {"r²SCAN": -0.9, "RPBE": -0.98, "PBEsol": -0.77}, "initial-state_part_in_r²SCAN_eV": 1.54, "final-state_part_in_r²SCAN_eV": -2.44}], "in_r²SCAN": {"bader_charge_without_and_with_the_hole_e": [-1.59, -1.35], "species'_gain_of_bader_electrons_with_the_hole": 0.8, "correction_for_the_hole's_images_already_included_eV": -0.14}}, {"line": "C 1s", "atom": "C3", "which_is": "C in C2H6NSi, bonded to 3 H and N", "atoms_like_it_with_itself": 2, "bond_lengths_ang": {"H": [1.09, 1.1, 1.1], "N": [1.45]}, "height_over_the_clean_face's_outermost_heavy_atom_ang": 4.2, "doubt": "With a hole in every cell the work function is under 2 eV, so the species probably draws too many electrons. In one such test, putting the holes twice as far apart cut those by 30%, and the line by 0.11 eV. The hole draws much of an electron from the slab, although it lies over 4 Å above the surface. That state may be weak in a spectrum, whose main line would then lie higher.", "binding_energy_eV": {"r²SCAN": 285.81, "RPBE": 285.86, "PBEsol": 285.73}, "shifts": [{"from": "free SiH3(NMe2)'s C bonded to 3 H and N", "eV": {"r²SCAN": -0.6, "RPBE": -0.65, "PBEsol": -0.51}, "initial-state_part_in_r²SCAN_eV": 1.06, "final-state_part_in_r²SCAN_eV": -1.66}], "in_r²SCAN": {"bader_charge_without_and_with_the_hole_e": [0.36, -0.73], "species'_gain_of_bader_electrons_with_the_hole": 0.6, "correction_for_the_hole's_images_already_included_eV": -0.26}}, {"line": "Rh 3d5/2", "atom": "Rh4", "which_is": "surface Rh bonded to H and 9 Rh, and to Si of the species", "atoms_like_it_with_itself": 3, "bond_lengths_ang": {"H": [1.79], "Rh": "2.67 to 2.77", "species Si": [2.27]}, "height_over_the_clean_face's_outermost_heavy_atom_ang": 0.1, "binding_energy_eV": {"r²SCAN": 307.05, "RPBE": 307.03, "PBEsol": 306.99}, "shifts": [{"from": "the substrate's own line", "eV": {"r²SCAN": -0.17, "RPBE": -0.19, "PBEsol": -0.23}, "initial-state_part_in_r²SCAN_eV": -0.43, "final-state_part_in_r²SCAN_eV": 0.26}], "in_r²SCAN": {"bader_charge_without_and_with_the_hole_e": [-0.34, -0.38], "correction_for_the_hole's_images_already_included_eV": 0.0}}, {"line": "Rh 3d5/2", "atom": "Rh5", "which_is": "surface Rh bonded to H and 9 Rh", "atoms_like_it_with_itself": 6, "bond_lengths_ang": {"H": [1.88], "Rh": "2.61 to 2.73"}, "height_over_the_clean_face's_outermost_heavy_atom_ang": 0.0, "binding_energy_eV": {"r²SCAN": 306.83, "RPBE": 306.83, "PBEsol": 306.82}, "shifts": [{"from": "the substrate's own line", "eV": {"r²SCAN": -0.39, "RPBE": -0.39, "PBEsol": -0.4}, "initial-state_part_in_r²SCAN_eV": -0.44, "final-state_part_in_r²SCAN_eV": 0.05}], "in_r²SCAN": {"bader_charge_without_and_with_the_hole_e": [-0.01, -0.13], "correction_for_the_hole's_images_already_included_eV": 0.0}}], "agreement_of_the_functionals": {"shifts_whose_sign_they_agree_on": 5, "shifts_whose_sign_they_disagree_on": 0, "their_mean_span": "0.16 eV, or 19% of the shifts' mean size"}, "clean_face's_top_atoms'_binding_energies_in_r²SCAN_eV": ["Rh bonded to 9 Rh, 0.0 Å deep: 306.79", "Rh bonded to 12 Rh, 2.2 Å deep: 307.41"], "structure": {"about": "In Å, with z along the outward normal. The atoms with lines are numbered, and the rest of the species and the slab's nearest atoms follow.", "cell_ang": [[10.714, 0.0, 0.0], [-5.357, 9.279, 0.0], [0.0, 0.0, 22.0]], "atoms": ["Si1 0.00 0.00 0.00", "N2 -0.02 0.00 1.69", "C3 0.60 -1.05 2.47", "Rh4 -0.02 1.58 -1.62", "Rh5 4.04 -0.78 -1.70", "C -0.73 1.01 2.45", "H -0.05 1.53 3.13", "H -1.53 0.55 3.04", "H -1.17 1.75 1.78", "H 1.35 -0.62 3.16", "H -0.14 -1.59 3.07", "H 1.11 -1.76 1.82", "H -0.02 3.10 -0.68", "H 2.67 -1.56 -0.67", "Rh 1.36 -0.81 -1.62", "Rh -1.40 -0.81 -1.63", "Rh 6.64 -0.77 -1.70", "Rh 5.34 -0.02 -3.88", "Rh 5.34 1.54 -1.73", "Rh -1.39 3.88 -1.69", "Rh 1.35 3.88 -1.70", "Rh 5.34 -3.11 -1.72", "Rh 2.66 -0.01 -3.87", "Rh 4.00 -2.33 -3.87", "Rh 2.69 1.55 -1.72", "Rh -1.35 2.30 -3.87", "Rh 1.33 2.29 -3.87", "Rh -2.74 1.56 -1.71", "Rh 2.67 -3.14 -1.70", "Rh -0.01 -0.01 -3.85", "H -2.73 -1.57 -0.69", "Rh -0.02 -3.14 -1.72"]}, "run_times": ["the ground state of a slab in VASP, in PBEsol and then RPBE and then r²SCAN (77 atoms): 1,879 s on 16 vCPUs (AMD EPYC).", "a core hole of a slab in VASP, in PBEsol and then RPBE and then r²SCAN, 5 runs (77 atoms): 2,068 to 3,988 s each on 16 vCPUs (AMD EPYC, Intel Xeon)."]}